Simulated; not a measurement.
{"conductor": "RhAl (CsCl type)", "boundary": "Σ59 (553)[1-10] symmetric tilt boundary", "disorientation_deg": 46.0, "series": ["The resistance of grain boundaries in RhAl (CsCl type): symmetric tilt about [1-10]", "The resistance of the Σ59 (553)[1-10] symmetric tilt boundary in cubic conductors"], "method": "Landauer transmission at zero bias between two semi-infinite perfect crystals, from plane-wave PAW DFT in our DFT code, in r²SCAN, PBEsol and LAK (the meta-GGA of Lebeda, Aschebrock and Kümmel), all on one structure. The junction's potential comes from a slab of 284 atoms, with about 15 Å or more of each crystal, k-points that span 57 Å or more, Fermi–Dirac occupations at 300 K and no search for lower electronic states. Each crystal's potential comes from a bulk run of its own. The plane waves fade out smoothly around 450 eV in r²SCAN, 360 eV in PBEsol and 570 eV in LAK. The conductance per area, G, is averaged over the electrons' energies at 300 K, with the atoms at rest, and is summed over 552 inequivalent k-points in r²SCAN, which the program refined. With G₁ and G₂ the perfect crystals' ballistic conductances, the specific resistance is 1/G − (1/G₁ + 1/G₂)/2, a formula that takes the arriving electrons' directions to be randomised. 1 fΩ m² is 10⁻¹⁵ Ω m². In r²SCAN, PBEsol and LAK we left out the program's second self-consistent run, at 300 K and on refined k-points.", "structure_found_by": "The clean boundary is flat, ordered and at 0 K. 2,244 trials on interatomic potentials, ranked by the learned potential PET-MAD, proposed its forms, at the crystal's own composition. r²SCAN relaxed the best in a periodic bicrystal, whose boundaries are about 14 Å apart, and this is the lowest that ended soundly, or the simplest that ties with it. It was then set between two perfect crystals at r²SCAN's lattice, which were held at the offset of that bicrystal's grains, and r²SCAN relaxed the 26 Å between them again, in a slab with about 7 Å or more of each.", "tests": "On 15 ordered grain boundaries in 11 conductors, 25 Å of each crystal in the slab changed the resistance by at most 0.5%. Relaxing a region about 10 Å thicker around each of those boundaries changed its resistance by at most 2%. As a second code, SIESTA with TBtrans repeated 200 of our smaller ordered boundaries in PBEsol, on the same structures and by the same formula. Of those, 95 had a guest, and 183 were drawn at random. It gave no result on 2 more. Our DFT code's whole resistance differed from SIESTA's by a median 1.3%, and by at most 20%.", "lab_check": "We found no usable measurement of the resistance of a boundary or fault in such a compound. On elemental metals' clean boundaries this method missed its lab check, as in earlier studies, since real polycrystals resisted up to several times as much.", "results": {"r²SCAN": {"specific_resistance_fOhm_m2": 3.91, "conductance_per_fOhm_m2": 0.1589, "perfect_crystal's_ballistic_conductance_per_fOhm_m2": 0.42, "percent_of_channels_reflected": 62.2, "program's_estimate_of_the_k_sum's_error_in_the_conductance_percent": 0.6}, "PBEsol": {"specific_resistance_fOhm_m2": 3.76, "conductance_per_fOhm_m2": 0.1643, "perfect_crystal's_ballistic_conductance_per_fOhm_m2": 0.43, "percent_of_channels_reflected": 61.7, "program's_estimate_of_the_k_sum's_error_in_the_conductance_percent": 0.6}, "LAK": {"specific_resistance_fOhm_m2": 4.21, "conductance_per_fOhm_m2": 0.1498, "perfect_crystal's_ballistic_conductance_per_fOhm_m2": 0.406, "percent_of_channels_reflected": 63.1, "program's_estimate_of_the_k_sum's_error_in_the_conductance_percent": 0.6}}, "range_across_methods_as_percent_of_their_mean": 11.5, "resistivity_that_one_such_boundary_across_a_line_every_10_nm_would_add_uOhm_cm": {"r²SCAN": 39.1, "PBEsol": 37.6, "LAK": 42.1}, "copper_calculated_likewise": {"boundary": "Σ5 (210)[001] symmetric tilt boundary", "specific_resistance_fOhm_m2": {"r²SCAN": 0.142, "PBEsol": 0.14, "LAK": 0.146}, "this_boundary's_over_that": {"r²SCAN": 28, "PBEsol": 27, "LAK": 29}}, "the_boundary": {"about": "In r²SCAN, for the clean boundary in the periodic bicrystal. A bond joins unlike atoms within 3.22 Å. An atom is disturbed if its neighbours lie, as a root mean square, over a tenth of the shortest bond from their places in either grain.", "lattice_constants_A": [2.979, 2.979, 2.979], "energy_J_m2": 1.611, "excess_volume_A3_per_A2": 0.46, "repeat's_area_A2": 68.1, "the_boundary's_plane_is": "no mirror or glide plane", "disturbed_atoms_per_nm2": 39.6, "net_bonds_missing_per_nm2": 16.1, "shortest_distances_A": {"bicrystal": {"Al–Al": 2.54, "Al–Rh": 2.38, "Rh–Rh": 2.8}, "bulk": {"Al–Al": 2.98, "Al–Rh": 2.58, "Rh–Rh": 2.98}}}, "its_electrons": {"method": "r²SCAN", "percent_reflected_at_0.15_eV_below_the_Fermi_level_at_it_and_0.15_eV_above": [60, 62, 65]}, "structure": {"repeat_in_the_plane_A": [[4.2123, 0.0, 0.0], [-2.1061, 16.1776, 0.0]], "lower_crystal": {"fills_the_heights_below_A": 0.791, "vectors_A": [[4.2123, 0.0, 0.0], [-2.1061, 16.1776, 0.0], [2.1061, -6.3065, 0.3878]], "atoms_A": [["Rh", -1.053, 16.036, 4.184], ["Al", -1.053, 15.488, 6.705]]}, "atoms_between_A": [["Al", 1.053, 13.023, 0.875], ["Rh", 3.159, 1.783, 1.089], ["Al", 3.159, 6.709, 1.271], ["Rh", -1.053, 11.653, 1.465], ["Al", 1.053, 0.414, 1.661], ["Rh", 1.053, 5.341, 1.861], ["Al", 1.053, 10.279, 2.036], ["Rh", 1.053, 15.222, 2.244], ["Al", 3.159, 3.971, 2.443], ["Rh", -1.053, 8.902, 2.624], ["Al", -1.053, 13.852, 2.819], ["Rh", 1.053, 2.602, 3.032], ["Al", 1.053, 7.528, 3.209], ["Rh", 1.053, 12.478, 3.389], ["Al", 3.159, 1.235, 3.615], ["Rh", 3.159, 6.159, 3.799], ["Al", -1.053, 11.103, 3.972], ["Rh", -1.053, 16.045, 4.19], ["Al", 1.053, 4.788, 4.388], ["Rh", 1.053, 9.722, 4.541], ["Al", 1.053, 14.679, 4.759], ["Rh", 3.159, 3.423, 4.973], ["Al", -1.053, 8.352, 5.147], ["Rh", -1.053, 13.306, 5.325], ["Al", 1.053, 2.051, 5.57], ["Rh", 1.053, 6.978, 5.728], ["Al", 1.053, 11.934, 5.879], ["Rh", 3.159, 0.687, 6.136], ["Al", 3.159, 5.612, 6.342], ["Rh", -1.053, 10.548, 6.457], ["Al", -1.053, 15.499, 6.74], ["Rh", 1.053, 4.246, 6.911], ["Al", 1.053, 9.176, 7.051], ["Rh", 1.053, 14.132, 7.25], ["Al", 3.159, 2.877, 7.519], ["Rh", 3.159, 7.81, 7.662], ["Al", -1.053, 12.762, 7.856], ["Rh", 1.053, 1.512, 8.082], ["Al", 1.053, 6.426, 8.262], ["Rh", 1.053, 11.374, 8.321], ["Al", 3.159, 0.146, 8.72], ["Rh", 3.159, 5.084, 8.862], ["Al", -1.053, 10.023, 9.023], ["Rh", -1.053, 14.958, 9.219], ["Al", 1.053, 3.692, 9.454], ["Rh", 1.053, 8.617, 9.549], ["Al", 1.053, 13.618, 9.744], ["Rh", 3.159, 2.355, 10.014], ["Rh", -1.053, 12.229, 10.273], ["Al", 3.159, 7.299, 10.27], ["Al", 1.053, 0.921, 10.67], ["Al", 1.053, 10.831, 10.702], ["Rh", 1.053, 5.888, 10.773], ["Rh", 1.053, 15.739, 11.175], ["Al", 3.159, 4.562, 11.553], ["Rh", -1.053, 9.585, 11.576], ["Rh", 1.053, 3.205, 11.947], ["Al", 1.053, 8.08, 12.005], ["Rh", 1.053, 12.835, 12.039], ["Al", -1.053, 14.29, 12.184], ["Al", 3.159, 1.782, 12.535], ["Rh", 3.159, 6.831, 12.762], ["Rh", 1.053, 0.546, 13.145], ["Al", 1.053, 10.477, 13.204], ["Al", 1.053, 5.452, 13.286], ["Rh", -1.053, 11.819, 13.673], ["Al", 1.053, 13.207, 14.379], ["Rh", 1.053, 8.023, 14.436], ["Al", 1.053, 2.929, 14.448], ["Al", -1.053, 9.404, 14.725], ["Al", 1.053, 16.067, 14.752], ["Rh", -1.053, 14.525, 14.881], ["Rh", 3.159, 4.621, 14.983], ["Rh", 1.053, 10.853, 15.6], ["Al", 1.053, 5.919, 15.802], ["Rh", 1.053, 0.937, 15.96], ["Al", -1.053, 12.25, 16.115], ["Rh", 3.159, 7.314, 16.318], ["Al", 3.159, 2.335, 16.351], ["Rh", 1.053, 13.592, 16.805], ["Al", 1.053, 8.662, 16.872], ["Rh", 1.053, 3.688, 16.993], ["Al", -1.053, 14.97, 17.301], ["Rh", -1.053, 10.043, 17.476], ["Al", 3.159, 5.068, 17.532], ["Rh", 3.159, 0.151, 17.877], ["Al", 1.053, 11.406, 18.066], ["Rh", 1.053, 6.435, 18.248], ["Al", 1.053, 1.513, 18.386], ["Rh", -1.053, 12.767, 18.683], ["Al", 3.159, 7.819, 18.768], ["Rh", 3.159, 2.903, 18.966], ["Al", 1.053, 14.153, 19.239], ["Rh", 1.053, 9.185, 19.404], ["Al", 1.053, 4.248, 19.531], ["Rh", -1.053, 15.506, 19.822], ["Al", -1.053, 10.557, 19.966], ["Rh", 3.159, 5.624, 20.15], ["Al", 3.159, 0.704, 20.329], ["Rh", 1.053, 11.929, 20.587], ["Al", 1.053, 6.99, 20.738], ["Rh", 1.053, 2.07, 20.926], ["Al", -1.053, 13.306, 21.156], ["Rh", -1.053, 8.363, 21.325], ["Al", 3.159, 3.437, 21.489], ["Rh", 1.053, 14.681, 21.743], ["Al", 1.053, 9.732, 21.909], ["Rh", 1.053, 4.8, 22.088], ["Al", -1.053, 16.056, 22.302], ["Rh", -1.053, 11.103, 22.501], ["Al", 3.159, 6.168, 22.665], ["Rh", 3.159, 1.247, 22.871], ["Al", 1.053, 12.481, 23.082], ["Rh", 1.053, 7.54, 23.261], ["Al", 1.053, 2.615, 23.447], ["Rh", -1.053, 13.853, 23.664], ["Al", -1.053, 8.91, 23.843], ["Rh", 3.159, 3.982, 24.029], ["Al", 1.053, 15.229, 24.242], ["Rh", 1.053, 10.283, 24.428], ["Al", 1.053, 5.351, 24.615], ["Rh", 1.053, 0.422, 24.815], ["Al", -1.053, 11.657, 25.015], ["Rh", 3.159, 6.721, 25.196], ["Al", 3.159, 1.794, 25.398], ["Rh", 1.053, 13.031, 25.591], ["Al", 1.053, 8.089, 25.788], ["Rh", 1.053, 3.162, 25.968], ["Al", -1.053, 14.399, 26.179], ["Rh", -1.053, 9.464, 26.359]], "upper_crystal": {"fills_the_heights_above_A": 26.46, "vectors_A": [[-4.2123, 0.0, 0.0], [2.1061, -16.1776, 0.0], [-2.1061, 6.3065, 0.3878]], "atoms_A": [["Rh", 3.159, 0.141, 17.832], ["Al", 3.159, 0.69, 20.352]]}}, "run_times": ["r²SCAN relaxation between two leads, in our DFT code (202 atoms): 225 s on 32 vCPUs (AMD EPYC).", "r²SCAN transmission in our DFT code (284 atoms): 386 s on one H100.", "PBEsol transmission in our DFT code (284 atoms): 4,620 s on 32 vCPUs (AMD EPYC).", "LAK transmission in our DFT code (284 atoms): 571 s on one H100."]}